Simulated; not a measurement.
{"formula": "Co2Al9", "space_group": "P2_1/c", "property": "surface energy and work function", "of": {"face": "(0 0 1)", "terminations": ["Co, with 2 Al at 0.55 Å beneath it as cut", "Al, with 3 Al at 0.37 Å beneath it as cut"]}, "method": {"name": "r²SCAN on a slab", "program": "dft", "known_error": "In our r²SCAN tests, work functions were 0.2 eV too low on average and up to 0.7 (37 faces of 16 crystals), and five elements' mean surface energies within 21% of measurement; compounds' are untested."}, "notes": ["The slab has no spin, so any moment that Co would take up at the face is left out.", "The surface stress is rough: in our test on one face of a metal, it went from 0.8 to 1.9 N/m with the mesh and the thickness.", "The cut breaks 36.6 Al–Al (2.67 to 3.05 Å) and 13.1 Co–Al (2.36 to 2.50 Å) bonds per nm², for the two new faces together.", "The slab's two sides differ, so its energy and stress are their means, and any pair of numbers is in the order of the terminations.", "The slab is bare and stoichiometric. A learned potential (PET-OMat) chose its cut and starting positions, from which r²SCAN relaxed it, with its middle held. A reconstruction may have been missed, and no other thickness was tried."], "values": {"mean_surface_energy_J_per_m2": 1.61, "work_function_eV": [4.39, 4.1], "mean_tensile_surface_stress_averaged_over_directions_N_per_m": 1.4, "outer_atoms_move_out_from_slab_middle_A": [{"Co": -0.16}, {"Al": -0.22}]}, "structure": {"cell": {"a": 6.144, "b": 6.234, "c": 8.472, "beta": 95.1}, "sites": [["Co", "4e", 0.2636, 0.1178, 0.8335], ["Al", "2a", 0, 0, 0], ["Al", "4e", 0.0874, 0.7101, 0.2297], ["Al", "4e", 0.2159, 0.1142, 0.5435], ["Al", "4e", 0.3905, 0.6916, 0.4972], ["Al", "4e", 0.4068, 0.0362, 0.2671]], "relaxed_in": "r²SCAN", "starting_structure": "a calculated one from the Materials Project", "slab": {"atoms": 44, "thickness_A": 16.9, "surface_cell": {"a": 6.14, "b": 6.23, "gamma": 90.0}}}, "ground_state": {"method": "r²SCAN", "program": "dft", "energy_above_hull_meV_per_atom": 0, "magnetic_order": "none"}, "run_times": {"this_property": ["The learned potential PET-OMat, first guess at the structure, which DFT may not use (22 atoms): 15 s on 4 vCPUs (AMD EPYC).", "The learned potential PET-OMat, screening and relaxations of candidate slabs, 4 runs: from 88 s (at most 200 atoms, 1 face) to 5.3 min (at most 112 atoms, 12 faces) on 16 vCPUs, summing to 10 min.", "r²SCAN relaxation in a fixed cell, 3 runs (cell with vacuum): from 5.2 min (66 atoms, 20 k-points, 6 steps) to 6.7 min (44 atoms, 36 k-points, 6 steps) on 16 vCPUs (AMD EPYC), summing to 17 min.", "r²SCAN single point, 6 runs: from 34 s (22 atoms, 648 k-points) to 3.0 min (44 atoms, 81 k-points, cell with vacuum) on 16 vCPUs, summing to 9.5 min.", "Together these used 9.9 vCPU-hours.", "These runs were for 3 cuts of its faces together."]}}